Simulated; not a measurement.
{"formula": "YMo2SiC", "space_group": "Cmcm", "property": "electric field gradients and quadrupole couplings", "method": {"name": "r²SCAN", "program": "dft", "known_error": "In our tests on 74 crystals, 83 quadrupole couplings of various elements lay typically 10% from the measured ones, and within 25% four times in five, though small ones can be far off."}, "notes": ["The gradients are for atoms at rest. Vzz is the tensor's principal value of largest size. A coupling is the size of eQVzz/h, for the isotope's tabulated quadrupole moment Q (Stone, IAEA, INDC(NDS)-0833, 2021)."], "caution": "Some of these results are doubtful; see the notes after them.", "values": {"sites": {"Y": {"Vzz_1e21_V_per_m2": 0.91, "asymmetry": 0.69}, "Mo": {"Vzz_1e21_V_per_m2": 9.25, "asymmetry": 0.65, "Vzz_axis": "along a", "isotope": "95Mo", "quadrupole_coupling_size_MHz": 4.92, "highest_NQR_line_MHz": 1.38}, "Si": {"Vzz_1e21_V_per_m2": 2.08, "asymmetry": 0.59}, "C": {"Vzz_1e21_V_per_m2": -3.51, "asymmetry": 0.41}}}, "structure": {"cell": {"a": 3.707, "b": 11.368, "c": 7.648}, "sites": [["Y", "4c", 0, 0.4654, 0.25], ["Mo", "8f", 0, 0.1697, 0.0593], ["Si", "4c", 0, 0.7463, 0.25], ["C", "4a", 0, 0, 0]], "relaxed_in": "r²SCAN", "starting_structure": "a guess, made by putting other elements into another crystal's structure, and relaxing or resizing it with learned potentials"}, "ground_state": {"method": "r²SCAN", "program": "dft", "energy_above_hull_meV_per_atom": 23, "magnetic_order": "none"}, "notes_on_the_results": {"notes": ["By Löwdin's projections, Mo's d orbitals hold 5.29 electrons, and dxy + dx²−y² − (dxz + dyz)/2 − dz² is −0.03, with z along the axis of Vzz. These counts move charge from anions to cations, so they compare only between sites with like neighbours, and to about 0.03 electron. A positive imbalance makes Vzz more positive, but uneven p orbitals, which aren't counted, often outweigh it.", "At Y, Si and C, a coarser mesh of k-points may change the gradient by up to a quarter, or by 0.04 × 10²¹ V/m² where it is small."]}, "run_times": {"this_property": ["r²SCAN single point with electric field gradients, 2 runs (10 atoms): 12 s (1,152 k-points) and 16 s (2,592 k-points) on 16 vCPUs (AMD EPYC).", "r²SCAN single point (10 atoms, 600 k-points): 30 s on 4 vCPUs (AMD EPYC).", "Together these used 9.5 vCPU-minutes."]}}